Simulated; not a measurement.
{"formula": "Ba4Sn9Bi3", "space_group": "P6_3/mmc", "property": "relaxed structure and formation energy", "method": {"name": "r²SCAN", "program": "dft", "known_error": "On alloys and other crystals with few anions or none in our tests, it missed measured formation enthalpies by 0.05 eV per atom and volumes by 1.5% on average. Its competing phases and elements may have used any of our builds. Put on one zero, their energies agreed within 0.13 meV per atom in nine of ten, but about one magnetic run in fifty ended in another state."}, "notes": ["A learned potential took the relaxation's first steps, and DFT finished it. No distortion of lower symmetry was looked for, except any that an order of spins or orbitals brings, so the crystal may be unstable against one.", "The values with spin–orbit coupling rest on a further run, with no atom moved. All the others leave it out.", "The hull is built from a list of measured and predicted phases of these elements, in the same method. Most of those were relaxed by a learned potential and then loosely by DFT, which in a few left the potential's cell as it was.", "Without spin–orbit coupling, which lowers free atoms of Tl, Pb, Bi and Po, the cohesive energy is too high.", "The states at the Fermi level are averaged over about 0.1 eV.", "A label such as Ba1 counts that element's sites, in the structure's order.", "The formation energy is relative to bcc Ba, grey Sn and rhombohedral Bi.", "Our list of phases has no other structure of this formula, so none was compared.", "The relaxed crystal is itself among the listed phases, one from the Materials Project.", "r²SCAN puts grey tin, the reference for Sn, about 0.1 eV per atom too far below white tin, the metal (against the real difference in Mehl et al., arXiv:2010.07168). So a metal's formation energy can be about 0.1 eV too high for each Sn atom, as our fit to measured intermetallics also finds, with a wide scatter. That changes its energy above the hull only where elemental Sn is a competing phase."], "values": {"formation_energy_eV_per_atom": -0.514, "energy_above_hull_meV_per_atom": 39, "cohesive_energy_eV_per_atom": 3.29, "band_gap_eV": 0.0, "states_at_fermi_level_per_eV_per_atom": 0.44, "unenhanced_sommerfeld_coefficient_mJ_per_K2_per_mol_of_atoms": 1.04, "density_g_per_cm3": 7.05, "volume_Å3_per_atom": 33.05, "magnetic_order": "none", "formation_energy_with_spin_orbit_eV_per_atom": -0.515, "band_gap_with_spin_orbit_eV": 0.0, "states_at_fermi_level_with_spin_orbit_per_eV_per_atom": 0.47, "dimensions_of_bonding": 3, "is_polar": false, "nearest_neighbours_Å": {"Sn–Sn": 3.0, "Sn–Bi": 3.41, "Ba–Sn": 3.6, "Ba–Bi": 3.7}, "neighbours": {"Ba1": "6 Bi at 3.70 Å and 6 Sn at 3.76 Å [cuboctahedron]", "Ba2": "12 Sn (6 at 3.72 and 6 at 3.77 Å) [distorted anticuboctahedron]", "Ba3": "9 Sn (3 at 3.60 and 6 at 3.72 Å) and 3 Bi at 3.70 Å [distorted anticuboctahedron]", "Sn1": "6 Sn (2 at 3.00 and 4 at 3.30 Å) and 4 Ba (2 at 3.60 and 2 at 3.72 Å)", "Sn2": "4 Sn (2 at 3.02 and 2 at 3.30 Å), 2 Bi at 3.41 Å and 4 Ba (2 at 3.72, 1 at 3.76 and 1 at 3.77 Å)", "Bi": "4 Sn at 3.41 Å, 4 Bi at 3.70 Å and 4 Ba at 3.70 Å"}, "lowest_mixture_of_other_formulas": [{"formula": "BaSn2", "space_group": "P-3m1", "share_of_atoms": 0.375, "formation_energy_eV_per_atom": -0.696, "structure_is_from": "the Materials Project"}, {"formula": "Ba2Bi3", "space_group": "Immm", "share_of_atoms": 0.312, "formation_energy_eV_per_atom": -0.936, "structure_is_from": "the Materials Project"}, {"formula": "Sn", "share_of_atoms": 0.312}], "energy_above_that_mixture_meV_per_atom": 39}, "structure": {"cell": {"a": 7.393, "c": 22.344}, "sites": [["Ba", "2a", 0, 0, 0], ["Ba", "2b", 0, 0, 0.25], ["Ba", "4f", "1/3", "2/3", 0.1352], ["Sn", "6h", 0.5312, 0.0624, 0.25], ["Sn", "12k", 0.197, 0.394, 0.6246], ["Bi", "6g", 0.5, 0, 0]], "relaxed_in": "r²SCAN", "before_relaxation": {"source": "a calculated one from the Materials Project", "space_group": "P6_3/mmc", "cell": {"a": 7.426, "c": 22.293}, "sites": [["Ba", "2a", 0, 0, 0], ["Ba", "2b", 0, 0, 0.25], ["Ba", "4f", "1/3", "2/3", 0.1357], ["Sn", "6h", 0.5315, 0.063, 0.25], ["Sn", "12k", 0.1973, 0.3946, 0.6246], ["Bi", "6g", 0.5, 0, 0]]}}, "notes_on_the_results": {"notes": ["No moments survive from a start with parallel spins."]}, "run_times": {"relaxation_and_ground_state": ["The learned potential PET-MAD, first guess at the structure, which DFT may not use (32 atoms): 6 s on 4 vCPUs (AMD EPYC).", "r²SCAN single point (32 atoms, 16 k-points, spin-polarised): 67 s on 4 vCPUs (Intel Xeon).", "r²SCAN single point, 3 runs (32 atoms): from 18 s (50 k-points, light settings) to 31 s (50 k-points, spin-polarised, light settings) on 16 vCPUs (Intel Xeon), summing to 73 s.", "r²SCAN relaxation, 2 runs (32 atoms): 37 s (50 k-points, 5 steps) and 61 s (147 k-points, 4 steps) on 16 vCPUs (Intel Xeon).", "r²SCAN single point with band energies (32 atoms, 54 k-points, bands at 44 k-points): 55 s on 16 vCPUs (Intel Xeon).", "r²SCAN single point with density of states (32 atoms, 32 k-points, 256-point k-mesh for the density of states): 41 s on 16 vCPUs (Intel Xeon).", "r²SCAN+SOC single point with density of states (32 atoms, 32 k-points, 256-point k-mesh for the density of states): 2.6 min on 16 vCPUs (Intel Xeon).", "Together these used 2.0 vCPU-hours."]}}